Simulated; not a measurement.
{"formula": "TlCa2MnCl8", "space_group": "P2/m", "property": "effective masses", "method": {"name": "r²SCAN+U+rVV10 without spin–orbit coupling or phonons, as the bare bands' conductivity masses, averaged over each edge's carriers at 300 K", "program": "The DFT code and BoltzTraP2 26.3.1", "known_error": "We have no test on magnets, whose masses depend strongly on the functional and the U."}, "notes": ["A carrier's mass is the harmonic mean over directions.", "The distance to the next band is the least at one k-point, among the states within 0.1 eV of the edge.", "The moments are held in their order, which a real crystal may have lost at 300 K. Another order, even of nearly the same energy, can halve or double a heavy mass.", "Values are capped at 50 mₑ. A heavier mass is only rough, and the interpolation's noise can make it far too light.", "These masses can depend strongly on the U, and with the same U two codes differed by a quarter in one of our tests. Real carriers in such a crystal may hop as small polarons, which are left out.", "The remaining notes are on the crystal's structure and ground state.", "In our tests on five chlorides and bromides, the gap in r²SCAN with a U was up to 1.5 eV too narrow.", "r²SCAN+U+rVV10 can choose the wrong magnetic order, or give one to a crystal that really has none."], "caution": "Some of these results are doubtful; see the notes after them.", "structure": {"cell": {"a": 6.079, "b": 8.166, "c": 6.397, "beta": 90.1}, "sites": [["Tl", "1a", 0, 0, 0], ["Ca", "2l", 0.5, 0.2588, 0.5], ["Mn", "1b", 0, 0.5, 0], ["Cl", "2m", 0.2632, 0, 0.6429], ["Cl", "2n", 0.2492, 0.5, 0.6714], ["Cl", "4o", 0.2358, 0.2744, 0.1531]], "relaxed_in": "r²SCAN+U+rVV10 (U = 1.7 eV on Mn)", "starting_structure": "a calculated one from the Alexandria database"}, "values": {"electron_mass_mₑ": 2.8, "electron_masses_by_direction_mₑ": {"along b": 1.3, "along [10−1]": 3.5, "at 2° from [101]": "over 50"}, "electron_density_of_states_mass_mₑ": 5.0, "effective_density_of_conduction_states_at_300_K_per_cm3": 2.8e+20, "distance_to_the_next_conduction_band_of_its_spin_eV": 3.63, "hole_mass_mₑ": 1.6, "hole_masses_by_direction_mₑ": {"along b": 0.66, "at 11° from [10−1]": 3.6, "at 14° from [101]": 20}, "hole_density_of_states_mass_mₑ": 2.4, "effective_density_of_valence_states_at_300_K_per_cm3": 9.3e+19, "distance_to_the_next_valence_band_of_its_spin_eV": 1.0}, "ground_state": {"method": "r²SCAN+U+rVV10", "program": "dft", "energy_above_hull_meV_per_atom": 70, "magnetic_order": "antiferromagnetic"}, "notes_on_the_results": {"notes": ["Electrons: 1.27 mₑ along b, 3.49 along [10−1] and 74 at 2° from [101], with a harmonic mean of 2.76. Their density-of-states mass, with all bands and valleys, is 4.96 mₑ. At the edge's own wavevector, the next band of its spin lies 3.74 eV higher. Among the states within 0.1 eV of the edge, that vertical distance falls to about 3.63 eV.", "The gap of these bands, 0.18 eV, is well under HSE06's, 0.72, but HSE06 can overstate the gaps of such compounds, so either may be the nearer.", "The real crystal may be a metal, without these band edges.", "The magnetic cell is twice as large as the crystal's primitive cell. That folds the bands, so the next band can be the same one, brought from another wavevector."]}, "run_times": {"this_property": ["r²SCAN+U+rVV10 single point with band energies, 6 runs (24 atoms, 128 k-points, spin-polarised): from 25 s (bands at 28 k-points) to 4.8 min (bands at 320 k-points) on 16 vCPUs, summing to 13 min.", "BoltzTraP2, band interpolation and Boltzmann transport (24 atoms, 4 bands, 438 irreducible k-points): 2 s on 4 vCPUs (Intel Xeon).", "Together these used 3.6 vCPU-hours."]}}